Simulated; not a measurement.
{"formula": "AgPS2", "space_group": "C2/c", "property": "dielectric response", "method": {"name": "r²SCAN perturbation theory, at 0 K", "program": "dft", "known_error": "In our tests against measurements, in r²SCAN, electronic permittivities over 5, in transition metals' compounds, were typically 16% too high (12 crystals), and static ones under 20 in those compounds were 13% off (10, mostly measured at room temperature)."}, "notes": ["The indices and the reflectance, at normal incidence, hold well below the gap and above the vibrations, and the polarisability is by Clausius and Mossotti's relation. A single permittivity is a mean over directions, and the single index and the reflectance follow from the mean electronic permittivity. The principal indices are listed lowest first, and the birefringence is their spread.", "Tensors have x along a and y in the plane of a and b, and a Born tensor is that of the atom at its site's listed position, with a row for each direction of the field. An element's sites are numbered in the structure's order.", "The listed frequencies are harmonic, at Γ and transverse, with each degenerate set given once. Stability away from Γ wasn't calculated.", "The remaining notes are on the crystal's structure and ground state.", "r²SCAN puts Cu's and Ag's filled d levels too high, so such a compound's gap is typically 0.6 to 1.1 eV too narrow, and can close."], "caution": "Some of these results are doubtful; see the notes after them.", "structure": {"cell": {"a": 12.59, "b": 4.573, "c": 12.398, "beta": 90.08}, "sites": [["Ag", "4a", 0, 0, 0], ["Ag", "4e", 0, 0.3546, 0.25], ["P", "8f", 0.2238, 0.1403, 0.854], ["S", "8f", 0.0925, 0.3817, 0.9053], ["S", "8f", 0.1649, 0.0282, 0.1996]], "relaxed_in": "r²SCAN", "starting_structure": "a guess, made by putting other elements into another crystal's structure, and relaxing or resizing it with learned potentials"}, "values": {"static_permittivity": 9.41, "electronic_permittivity": 6.57, "ionic_permittivity": 2.84, "refractive_index": 2.56, "principal_refractive_indices": [2.382, 2.578, 2.722], "birefringence": 0.34, "reflectance_below_the_gap": 0.193, "electronic_polarisability_Å3_per_formula_unit": 13.8, "static_permittivity_tensor": [[10.2, 0, -1.67], [0, 9.74, 0], [-1.67, 0, 8.34]], "electronic_permittivity_tensor": [[6.94, 0, -0.77], [0, 6.64, 0], [-0.77, 0, 6.14]], "born_charges_e": [{"site": "Ag1", "mean": 0.87, "tensor": [[0.8, -0.03, 0.07], [-0.05, 0.86, 0.12], [-0.13, -0.11, 0.95]]}, {"site": "Ag2", "mean": 1.01, "tensor": [[1.28, 0, 0.28], [0, 1.11, 0], [0.14, 0, 0.65]]}, {"site": "P", "mean": 1.64, "tensor": [[2.04, 0.05, -0.96], [0.71, 1.54, 1.0], [-1.12, 0.45, 1.35]]}, {"site": "S1", "mean": -1.4, "tensor": [[-2.02, 0.79, 0.39], [0.5, -1.15, -0.22], [0.7, -0.45, -1.02]]}, {"site": "S2", "mean": -1.19, "tensor": [[-1.05, -0.58, 0.4], [0.11, -1.37, 1.23], [0.42, 0.54, -1.14]]}], "infrared_active_frequencies_cm-1": [26, 38, 43, 48, 57, 60, 79, 103, 120, 140, 175, 186, 197, 223, 230, 258, 317, 328, 340, 363, 385, 424, 477, 479], "permittivity_that_each_adds": [0.38, 0.01, 0.08, 0.27, 0.39, 0.15, 0.16, 0.05, 0.11, 0.07, 0.0, 0.11, 0.03, 0.01, 0.03, 0.01, 0.0, 0.01, 0.37, 0.0, 0.37, 0.03, 0.03, 0.17], "other_optical_frequencies_cm-1": [34, 40, 45, 72, 74, 109, 138, 168, 171, 184, 210, 223, 251, 299, 313, 341, 363, 397, 430, 478, 486], "highest_polar_longitudinal_frequency_cm-1": 500}, "ground_state": {"method": "r²SCAN", "program": "dft", "energy_above_hull_meV_per_atom": 80, "magnetic_order": "none"}, "notes_on_the_results": {"notes": ["The k-mesh may be coarse for the vibrations. It wasn't refined further, since a small error in their forces would change the static permittivity by under 4%.", "Of the 2.84 that the ions add to the mean permittivity, 0.39 comes from the vibration at 57 cm⁻¹ (kinetic energy 69% Ag and 22% S), 0.38 from that at 26 cm⁻¹ (92% Ag) and 0.37 from that at 385 cm⁻¹ (54% P and 46% S). The polar vibrations' mean frequency, weighted by what each adds and taken over inverse squares, is 55 cm⁻¹.", "The lowest optical vibration's kinetic energy is 92% Ag, and the highest one's 56% P and 44% S.", "The structure's symmetry forbids piezoelectricity.", "The remaining notes are on the crystal's structure and ground state.", "Another structure of this formula, one built by analogy with a form of AgAsS₂, in space group R-3, lies 12 meV per atom below the crystal."]}, "run_times": {"this_property": ["r²SCAN DFPT Γ-point phonons, permittivity and Born charges with their ground state (16 atoms, 48 k-points, further k-points of its own for the field's response): 43 s on 16 vCPUs (AMD EPYC)."]}}